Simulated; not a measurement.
{"formula": "BaH2Cl4", "space_group": "Fddd", "property": "effective masses", "method": {"name": "r²SCAN+rVV10 without spin–orbit coupling or phonons, as the bare bands' conductivity masses, averaged over each edge's carriers at 300 K", "program": "The DFT code and BoltzTraP2 26.3.1", "known_error": "We have no test on bands as narrow as its holes', whose masses depend strongly on the functional, and whose real carriers often hop as small polarons, while in our tests the electrons' masses of 12 semiconductors were 8% off HSE06's."}, "notes": ["A carrier's mass is the harmonic mean over directions.", "The distance to the next band is the least at one k-point, among the states within 0.1 eV of the edge.", "Coordinates of k are in the reciprocal axes of the conventional cell.", "The remaining notes are on the crystal's structure and ground state.", "The gap of a halide in r²SCAN+rVV10 is typically 25 to 35% too narrow, by our tests."], "values": {"electron_mass_mₑ": 0.83, "electron_masses_by_direction_mₑ": {"along b": 0.57, "along a": 0.76, "along c": 1.8}, "electron_density_of_states_mass_mₑ": 1.3, "effective_density_of_conduction_states_at_300_K_per_cm3": 3.7e+19, "conduction_bottom_at": "near k = (0, 0, 0.7)", "distance_to_the_next_conduction_band_eV": 0.0, "hole_mass_mₑ": 3.4, "hole_masses_by_direction_mₑ": {"along a": 2.3, "along c": 4.0, "along b": 5.0}, "hole_density_of_states_mass_mₑ": 4.1, "effective_density_of_valence_states_at_300_K_per_cm3": 2e+20, "valence_top_at": "near k = (0, 0.17, 0)", "distance_to_the_next_valence_band_eV": 0.03}, "structure": {"origin_choice": 2, "cell": {"a": 7.206, "b": 13.826, "c": 13.914}, "sites": [["Ba", "8a", 0.125, 0.125, 0.125], ["H", "16g", 0.125, 0.125, 0.5109], ["Cl", "32h", 0.0251, 0.2949, 0.9851]], "relaxed_in": "r²SCAN+rVV10", "starting_structure": "a calculated one from the Open Quantum Materials Database"}, "ground_state": {"method": "r²SCAN+rVV10", "program": "dft", "energy_above_hull_meV_per_atom": 56, "magnetic_order": "none"}, "run_times": {"this_property": ["r²SCAN+rVV10 single point with band energies, 6 runs (14 atoms, 32 k-points): from 7 s (bands at 34 k-points) to 20 s (bands at 320 k-points) on 16 vCPUs (Intel Xeon), summing to 87 s.", "r²SCAN+rVV10 single point with band energies (14 atoms, 32 k-points, bands at 2 k-points): 12 s on 4 vCPUs (Intel Xeon).", "BoltzTraP2, band interpolation and Boltzmann transport (14 atoms, 10 bands, 546 irreducible k-points): 23 s on 4 vCPUs (AMD EPYC).", "Together these used 26 vCPU-minutes."]}}